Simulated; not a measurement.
{"formula": "TiTa2Nb5", "space_group": "I4/mmm", "property": "relaxed structure and formation energy", "method": {"name": "r²SCAN", "program": "dft", "known_error": "On alloys and other crystals with few anions or none in our tests, it missed measured formation enthalpies by 0.05 eV per atom and volumes by 1.5% on average. Its competing phases and elements may have used any of our builds. Put on one zero, their energies agreed within 0.13 meV per atom in nine of ten, but about one magnetic run in fifty ended in another state."}, "notes": ["A learned potential took the relaxation's first steps, and DFT finished it. No distortion of lower symmetry was looked for, except any that an order of spins or orbitals brings, so the crystal may be unstable against one.", "The values with spin–orbit coupling rest on a further run, with no atom moved and the spins started along c. All the others leave it out.", "The hull is built from a list of measured and predicted phases of these elements, in the same method. Most of those were relaxed by a learned potential and then loosely by DFT, which in a few left the potential's cell as it was.", "In our tests the cohesive energies of 22 transition metals missed by 0.4 eV per atom on average, and a compound carries its elements' errors in proportion.", "The states at the Fermi level are averaged over about 0.1 eV.", "A label such as Nb1 counts that element's sites, in the structure's order.", "The formation energy is relative to ω-Ti (lower in r²SCAN than its usual form), bcc Ta and bcc Nb.", "Our list of phases has no other structure of this formula, so none was compared."], "caution": "Some of these results are doubtful; see the notes after them.", "values": {"formation_energy_eV_per_atom": 0.027, "energy_above_hull_meV_per_atom": 30, "cohesive_energy_eV_per_atom": 6.57, "band_gap_eV": 0.0, "states_at_fermi_level_per_eV_per_atom": 1.54, "unenhanced_sommerfeld_coefficient_mJ_per_K2_per_mol_of_atoms": 3.63, "density_g_per_cm3": 10.11, "volume_Å3_per_atom": 17.95, "magnetic_order": "ferromagnetic", "kind_of_order_is_decided_in_this_method": true, "formation_energy_with_spin_orbit_eV_per_atom": 0.024, "band_gap_with_spin_orbit_eV": 0.0, "dimensions_of_bonding": 3, "is_polar": false, "nearest_neighbours_Å": {"Ta–Nb": 2.84, "Nb–Nb": 2.86, "Ti–Nb": 2.86}, "neighbours": {"Ti": "12 Nb (8 at 2.86 and 4 at 3.30 Å) and 2 Ta at 3.27 Å", "Ta": "9 Nb (4 at 2.84, 4 at 2.87 and 1 at 3.33 Å), 1 Ti at 3.27 Å and 4 Ta at 3.30 Å", "Nb1": "8 Nb at 2.86 Å, 4 Ti at 3.30 Å and 2 Ta at 3.33 Å", "Nb2": "4 Ta (2 at 2.84 and 2 at 2.87 Å), 2 Ti at 2.86 Å and 8 Nb (2 at 2.86 and 6 at 3.29 to 3.31 Å)"}, "lowest_mixture_of_other_formulas": [{"formula": "Ta3Nb13", "space_group": "Amm2", "share_of_atoms": 0.471, "formation_energy_eV_per_atom": -0.003, "structure_is_from": "Alexandria"}, {"formula": "Ta2Nb3", "space_group": "C2/m", "share_of_atoms": 0.404, "formation_energy_eV_per_atom": -0.005, "structure_is_by_analogy": true}, {"formula": "Ti", "share_of_atoms": 0.125}], "energy_above_that_mixture_meV_per_atom": 30}, "structure": {"cell": {"a": 4.666, "c": 13.186}, "sites": [["Ti", "2a", 0, 0, 0], ["Ta", "4e", 0, 0, 0.2476], ["Nb", "2b", 0, 0, 0.5], ["Nb", "8g", 0, 0.5, 0.1254]], "relaxed_in": "r²SCAN", "before_relaxation": {"source": "a calculated one from the Alexandria database", "space_group": "I4/mmm", "cell": {"a": 4.671, "c": 13.251}, "sites": [["Ti", "2a", 0, 0, 0], ["Ta", "4e", 0, 0, 0.2478], ["Nb", "2b", 0, 0, 0.5], ["Nb", "8g", 0, 0.5, 0.1252]]}}, "notes_on_the_results": {"notes": ["The relaxed crystal is itself among the listed phases, one from Alexandria.", "DFT often gives a metal weak moments that the real one lacks, so this one's may not be real.", "Its states at the Fermi level have no value with spin–orbit coupling, since the ground state and the further runs with it and without it don't all have the same net moment, which may or may not be the coupling's doing."]}, "run_times": {"relaxation_and_ground_state": ["The learned potential PET-MAD, first guess at the structure, which DFT may not use (8 atoms): 11 s on 4 vCPUs (Intel Xeon).", "r²SCAN single point, 12 runs: from 6 s (8 atoms, 243 k-points, light settings) to 27 s (8 atoms, 800 k-points, spin-polarised) on 4 vCPUs (AMD EPYC), summing to 3.1 min.", "r²SCAN single point, 2 runs (spin-polarised, light settings): 25 s (16 atoms, 144 k-points) and 89 s (32 atoms, 108 k-points) on 16 vCPUs (AMD EPYC).", "r²SCAN relaxation (8 atoms, 256 k-points, spin-polarised, 4 steps): 13 s on 16 vCPUs (AMD EPYC).", "r²SCAN single point (16 atoms, 128 k-points, spin-polarised, light settings): 57 s on 16 vCPUs (AMD EPYC).", "r²SCAN single point with band energies (8 atoms, 800 k-points, bands at 153 k-points, spin-polarised): 18 s on 16 vCPUs (AMD EPYC).", "r²SCAN single point with density of states (8 atoms, 147 k-points, 1,176-point k-mesh for the density of states, spin-polarised): 10 s on 16 vCPUs (AMD EPYC).", "r²SCAN+SOC single point with density of states (8 atoms, 147 k-points, 1,176-point k-mesh for the density of states): 27 s on 16 vCPUs (AMD EPYC).", "Together these used 77 vCPU-minutes."]}}